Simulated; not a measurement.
{"formula": "Rb2UO2Cl4·2H2O", "space_group": "P-1", "property": "lattice thermal conductivity", "of": {"temperature_K": 300}, "method": {"name": "the phonons' Boltzmann equation with three-phonon, four-phonon and isotope scattering, and wave-like tunnelling between branches, on forces from r²SCAN", "program": "The DFT code, phono3py 4.13 and FourPhonon 1.3, with our own scripts for the force constants", "known_error": "In our tests near 300 K, some in PBEsol, crystals that were too anharmonic for this method or had imaginary modes came out at 0.3 to 4 times the measured value."}, "notes": ["An element's sites are numbered in the order in which the structure lists them.", "Wavevectors q are in the reciprocal axes of the conventional cell.", "The vibrations are calculated without spin–orbit coupling, which can shift them with such heavy atoms.", "The remaining notes are on the crystal's structure and ground state.", "Where empty 5f levels set the gap, that in r²SCAN can be far narrower than a hybrid functional's, and we haven't tested it against measurement.", "With spin–orbit coupling a gap in r²SCAN is usually too narrow, so it needn't be nearer the real one than the gap without."], "caution": "Some of these results are doubtful; see the notes after them.", "values": {"conductivity_W_per_m_K": null}, "structure": {"cell": {"a": 6.834, "b": 6.916, "c": 7.444, "alpha": 91.94, "beta": 100.98, "gamma": 118.91}, "sites": [["Rb", "2i", 0.4301, 0.7588, 0.2571], ["U", "1a", 0, 0, 0], ["O", "2i", 0.2497, 0.9836, 0.9882], ["O", "2i", 0.2502, 0.7701, 0.5767], ["H", "2i", 0.1017, 0.7586, 0.5691], ["H", "2i", 0.2536, 0.6684, 0.6615], ["Cl", "2i", 0.1692, 0.3831, 0.8588], ["Cl", "2i", 0.2074, 0.2236, 0.3431]], "relaxed_in": "r²SCAN", "starting_structure": "a measured one from the Crystallography Open Database"}, "ground_state": {"method": "r²SCAN", "program": "dft", "energy_above_hull_meV_per_atom": 0, "magnetic_order": "none"}, "notes_on_the_results": {"notes": ["The conductivity isn't settled, since the calculation gives its phonons a mean width of 43.4% of their frequencies, counting none as over 100%, which is too wide for the method, whose limit is 8%. That width may be the method's error, since the crystal has stiff bonds, with phonons up to 3751 cm⁻¹, and where such bonds swing, as in a molecular ion, this method can overstate four-phonon scattering. Without four-phonon scattering, whose calculated rates are unsure once they are so high, the mean width would be 5.3%. The fitted force constants give no imaginary phonon.", "The solution itself came to 1.50 W/(m K), as a mean over directions. That and the figures below may be far off, and count as no values. In our tests, crystals that were too anharmonic mostly came out at 0.4 to 0.9 times their measured conductivities, but CuI at 4 times. The force constants were fitted to the forces in 142 randomly displaced supercells, with Born charges found by perturbation theory with r²SCAN.", "By direction, the solution came to 2.43 W/(m K) along a, 1.67 along b and 1.04 along c, and its principal values are 0.32, 1.48 and 2.71. The lowest lies 41° from the normal to a and c.", "The heat capacity is 1.60 MJ/(m³ K). In displacements as large as classical thermal motion's, the cubic forces are 23% of the harmonic ones. The strongest bonds set that figure, which says little of a loosely held atom. Over all the modes, most of which carry little heat, the phonons' widths are on average 43.4% of their frequencies, and would be 5.3% without four-phonon scattering. Four-phonon collisions make 62% of the scattering of those that carry the heat.", "Half of the heat is carried by phonons below 22 cm⁻¹, and nine tenths below 63, in a spectrum that reaches 3751 and whose widest gap runs from 1638 to 3659. Half is carried by free paths of over 4.2 nm, in modes that hold 0.44% of the heat capacity. Half is carried by phonons that are faster than 1.5 km/s, and half by those that live longer than 2.7 ps. These medians follow whichever modes still carry the heat, so more scattering can raise them. Those figures are of the mean over directions. In the worst one, half of the heat is carried by modes that hold 0.28% of the heat capacity, and the carriers' velocities have a median component that way of 1.1 km/s, and their lifetimes a median of 2.8 ps. In the best, those are 0.34%, 1.1 km/s and 2.1 ps.", "By frequency, in steps of 20 cm⁻¹ from zero, the shares of the heat are 48, 36, 6, 4, 1, 1, 0 and 0%, with 5% above 160. By branch, counted from the lowest at each wavevector, the first 6 carry 22, 30, 32, 2, 1 and 1%, and the other 39 together 11%.", "These are the 8 modes with the largest shares of the heat on this mesh of 567 wavevectors, each with its number of equivalent wavevectors, its frequency, speed and lifetime, and their joint share: branch 3 at q = (1/9, −1/9, 0), ×2, 16 cm⁻¹, 2.7 km/s, 7.6 ps, 4.1%; branch 3 at q = (0, 0, 1/7), ×2, 17 cm⁻¹, 2.5 km/s, 7.3 ps, 4.0%; branch 3 at q = (1/9, 0, 0), ×2, 15 cm⁻¹, 2.4 km/s, 7.6 ps, 3.2%; branch 2 at q = (0, 0, 1/7), ×2, 10 cm⁻¹, 1.7 km/s, 11 ps, 2.5%; branch 2 at q = (1/9, 0, 0), ×2, 10 cm⁻¹, 1.9 km/s, 9.3 ps, 2.5%; branch 3 at q = (1/9, 0, −1/7), ×2, 23 cm⁻¹, 2.6 km/s, 4.5 ps, 2.5%; branch 3 at q = (0, 1/9, 0), ×2, 15 cm⁻¹, 2.4 km/s, 5.7 ps, 2.3%; branch 1 at q = (1/9, −1/9, 0), ×2, 6 cm⁻¹, 1.8 km/s, 8.9 ps, 2.2%. The modes nearest Γ also stand for the longer waves that the mesh misses, so their shares, and those of the lowest frequencies, depend on the mesh. The four-phonon rates are sampled at random, so the lifetime and share of a mode that is scattered mostly that way can be far off.", "It would be 24% higher without four-phonon scattering, the same with one isotope of each element, and the same by relaxation times. Tunnelling between modes gives 92% of it, or 1.4 W/(m K), which is left out of the shares of the heat above. In grains of 100 nm, whose walls scatter every phonon, it is 1.49 W/(m K), or 99% as much. That includes 1.4 W/(m K) of tunnelling, which was calculated again with the walls' scattering added to the modes' widths. Of the heat in those grains, tunnelling aside, half is carried below 22 cm⁻¹ and nine tenths below 66, and the lowest three branches carry 83%. With tunnelling, the conductivity within such a grain is 2.42 W/(m K) along a, 1.66 along b and 1.03 along c. Tunnelling isn't calculated again for the mean values without four-phonon scattering and with one isotope of each element, but is held at 1.4 W/(m K).", "By the fitted force constants, the lowest optical mode at Γ is 46 cm⁻¹, moving the atoms mostly along a, with 48% of its kinetic energy on Cl (43% on Cl2), 30% on Rb and 20% on O (11% on O2); and the lowest mode of the waves that double the cell, at q = (0, 1/2, 0), is 23 cm⁻¹, moving the atoms mostly along a, with 42% of its kinetic energy on U, 30% on Rb and 18% on Cl (10% on Cl2). Under 40 cm⁻¹ the fit can be off by tens of cm⁻¹, and can hide a weak instability. A mode can be low because its atoms are heavy, so these shares needn't show which atom is held most loosely.", "At 300 K its phonons are strongly damped. Heat then also shifts their frequencies, which is left out, and can change the value by a third or more. The widths and the four-phonon share may be too high, and the conductivity too low, since the crystal has stiff bonds, with phonons up to 3751 cm⁻¹, and where such bonds swing, as in a molecular ion, this method can overstate four-phonon scattering. Hydrogen's zero-point motion is large, and its effect on the force constants is left out. In our test, r²SCAN gave LiH 1.5 times its measured conductivity, and NaH 3 times a pressed pellet's.", "A separate calculation of its harmonic spectrum, by frozen waves, found no imaginary mode at its own wavevectors."]}, "run_times": {"this_property": ["Drawing of randomly displaced supercells: 2 s on 4 vCPUs (Intel Xeon).", "r²SCAN single point, 98 runs: from 7 s (60 atoms, 4 k-points) to 16 s (75 atoms, 4 k-points) on 16 vCPUs (AMD EPYC), summing to 18 min.", "r²SCAN single point, 48 runs: from 14 s (45 atoms, 2 k-points) to 33 s (75 atoms, 2 k-points) on 4 vCPUs (AMD EPYC), summing to 18 min.", "r²SCAN DFPT permittivity and Born charges with their ground state (15 atoms, 60 k-points, 96-point k-mesh for the field's response in a reduced basis, 288-point k-mesh for the sum of the electric susceptibility): 2.5 min on 16 vCPUs (AMD EPYC).", "phono3py and FourPhonon, phonon Boltzmann transport with three-phonon scattering and randomly sampled four-phonon processes, after a fit of force constants to given forces (15 atoms, 567 three-phonon q-points): 16 min on 16 vCPUs (Intel Xeon).", "Together these used 11 vCPU-hours."]}}